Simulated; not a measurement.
{"formula": "Fe3Co2", "space_group": "I4/mmm", "property": "magnetic ground state among collinear orders", "method": {"name": "r²SCAN", "program": "dft", "known_error": "On metals of V to Ni other than oxides and halides in our tests, it told rightly whether a magnet has a net moment or is an antiferromagnet in 82 of 96, made strong magnets' net moments 14% too large on average, and gave moments to 13 of 22 that have no magnetic order. Its competing phases and elements may have used any of our builds. Put on one zero, their energies agreed within 0.13 meV per atom in nine of ten, but about one magnetic run in fifty ended in another state."}, "notes": ["The moments are spins alone, and a site's is that within a sphere whose radius is about 0.4 of its atom's shortest bond.", "A label such as Fe1 counts that element's sites, in the structure's order.", "Moments that are too large can reverse the polarisation's sign, as they do in iron.", "r²SCAN puts the magnetic metals Cr, Fe and Co too low in energy beside many of their compounds, so one that has been made can seem unstable, most of all where that element is among its competing phases.", "In our tests r²SCAN made most magnetic metals' net moments too large, a few by over half. A weak moment can be several times too large, and even a large one may not be real."], "caution": "Some of these results are doubtful; see the notes after them.", "structure": {"cell": {"a": 2.835, "c": 14.321}, "sites": [["Fe", "2a", 0, 0, 0], ["Fe", "4e", 0, 0, 0.1976], ["Co", "4e", 0, 0, 0.4009]], "relaxed_in": "r²SCAN", "starting_structure": "a calculated one from the Alexandria database"}, "values": {"magnetic_order": "ferromagnetic", "kind_of_order_is_decided_in_this_method": true, "net_moment_μB_per_formula_unit": 12.33, "magnetisation_T": 2.5, "site_moments_μB": {"Fe1": 3.08, "Fe2": 2.98, "Co": 1.97}, "spin_polarisation_at_fermi_level_percent": -21, "list_of_orders": [{"order": "parallel spins", "energy_meV_per_magnetic_atom": 0}, {"order": "spins opposed in none of the Co–Fe2 pairs at 2.45 Å, none of the Co–Fe1 pairs at 2.45 Å, all of the Fe2–Fe2 pairs at 2.50 Å and none of the Co–Co pairs at 2.83 Å", "energy_meV_per_magnetic_atom": 185}, {"order": "spins opposed in none of the Co–Fe2 pairs at 2.45 Å, half of the Co–Fe1 pairs at 2.45 Å, all of the Fe2–Fe2 pairs at 2.50 Å and 1/5 of the Co–Co pairs at 2.83 Å", "energy_meV_per_magnetic_atom": 325}, {"order": "spins opposed in all of the Co–Fe2 pairs at 2.45 Å, none of the Co–Fe1 pairs at 2.45 Å, none of the Fe2–Fe2 pairs at 2.50 Å and none of the Co–Co pairs at 2.83 Å (1.3 μB on Co)", "energy_meV_per_magnetic_atom": 341}]}, "measured": ["Measured on Co0.4Fe0.6 (alloy): saturation magnetisation 2.43 T (film, electrodeposited with boron reducer, annealed at 200 C).", "Measured on Co0.4Fe0.6 (alloy): saturation magnetisation 2.45 T (film, electrodeposited with boron reducer, as deposited)."], "ground_state": {"method": "r²SCAN", "program": "dft", "energy_above_hull_meV_per_atom": 3}, "notes_on_the_results": {"notes": ["By their coarse meshes of k-points, the list's energies can be several meV off.", "The polarisation is averaged over about 0.1 eV, and is negative since it favours the minority spin.", "This is the lowest state found from 19 collinear starts. The list's distances and energies, per Fe or Co atom, are from rougher runs with fewer k-points, on the structure relaxed from parallel spins. With the two compared states relaxed and with the full k-points, the best other state lies 181 meV per Fe or Co atom higher. The list leaves out further states, from +333 up."]}}